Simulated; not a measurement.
{"material": "amorphous Al₅₁Ti₂₉La₂₀ oxide", "family": "amorphous high-κ oxides", "design": {"base": "Al", "second": "Ti", "second_percent": 29, "third": "La", "third_percent": 20, "fourth": null, "fourth_percent": 0, "nitrogen": 0}, "nominal_atomic_percent": {"Al": 19.28, "La": 7.56, "O": 62.19, "Ti": 10.96}, "method": "One cell of this glass, which learned potentials quenched from the melt and DFT then relaxed. One cell's values scatter about the glass's. Springs kept the hot anions from pairing. So fast a quench leaves more disorder than a real glass has, and the composition may really crystallise or unmix. VASP then calculated the cells in r²SCAN+rVV10 at one k-point, without spin. A cell counts as relaxed if no force is over 0.15 eV/Å. A learned potential proposes how the ions follow a strain or a field, and directions in which it slides are pinned. That can leave one cell's modulus a fifth too high. The moduli are Voigt's averages, an upper bound. Neighbours are counted within 1.32 times the cation's usual distance to its three nearest anions, and their means are over the cations. The mean bond length averages each kind of bond's median. The formation energy is from the elements' crystals and molecules, whose runs had their own cutoff and k-meshes, with no correction. The electrons' responses are plain r²SCAN's. The spectrum is of independent electrons on a finer mesh, with the empty bands raised by HSE06's shift. Tauc's line is fitted where α is 30,000 to 200,000 per cm, and no gap is given where it ends well below the cells' lowest transitions. The index is at 633 nm, from ε∞ in a finite field, with that spectrum's dispersion.", "check_against_measurements": {"summary": "Against measurements on dense films and bulk glasses of oxides and oxynitrides, this method's mean error, and its root-mean-square error in a change, were: density 1% low and 5% (45 cases); Young's modulus 18% low and 21% (29 cases); index 1% high and 3% (34 cases); dielectric constant κ 3% low and 37% (76 cases); Tauc gap 13% low and 23% (31 cases, and 1 with no value). Over amorphous materials of all sorts, they were 1% high and 2% for 50 bond lengths, and 1% high and 13% for 53 coordination numbers. No formation energy or thermal conductivity was compared.", "properties": {"density": {"bar": "met", "least_change_taken_as_resolved": "12%"}, "Young's modulus": {"bar": "missed, with an error in a change of 21% (23% among films), against a bar of 11% and 64% for predicting no change", "least_change_taken_as_resolved": "26%"}, "refractive index": {"bar": "missed, with an error in a change of 4.1% among films, against a bar of 3.5% and 19% for predicting no change", "least_change_taken_as_resolved": "7%"}, "dielectric constant κ": {"bar": "missed, with an error in a change of 37% (45% among films), against a bar of 15% and 90% for predicting no change", "least_change_taken_as_resolved": "57%"}, "Tauc gap": {"bar": "missed, with an error in a change of 23%, against a bar of 9% and 39% for predicting no change", "least_change_taken_as_resolved": "26%"}, "mean bond length": {"bar": "missed, with an error in a change of 2.7% among films, against a bar of 2% and 22% for predicting no change", "least_change_taken_as_resolved": "4%"}, "mean coordination number": {"bar": "missed, with an error in a change of 13% (15% among films), against a bar of 10% and 69% for predicting no change", "least_change_taken_as_resolved": "17%"}}}, "atoms_in_the_cell": {"Al": 18, "La": 8, "O": 61, "Ti": 11}, "density_g_per_cm3": 4.265, "youngs_modulus_gpa": 109.062, "mean_coordination": 5.459, "mean_bond_length_angstrom": 2.073, "formation_energy_ev_per_atom": -3.393, "bulk_modulus_gpa": 94.609, "shear_modulus_gpa": 41.694, "failures": [], "structure_from_the_learned_potential": {"cubic_cell_side_angstrom": 10.628, "positions_angstrom": {"Al": [[4.633, 6.78, 3.385], [2.93, 9.042, 2.225], [2.04, 7.066, 4.516], [9.604, 4.429, 7.927], [9.117, 6.054, 10.108], [9.068, 5.981, 2.506], [0.679, 4.277, 5.658], [8.144, 8.121, 8.064], [8.853, 1.722, 8.377], [1.754, 4.966, 2.809], [9.183, 8.847, 2.295], [1.284, 10.362, 7.528], [6.746, 8.311, 3.406], [0.65, 0.24, 1.724], [9.836, 10.029, 9.904], [1.414, 2.635, 7.912], [6.756, 10.103, 8.652], [6.236, 5.912, 0.822]], "La": [[1.611, 7.325, 7.9], [3.979, 4.692, 6.061], [0.313, 3.086, 0.438], [7.793, 6.239, 5.668], [1.609, 1.408, 4.455], [6.883, 2.435, 0.553], [4.533, 9.012, 6.111], [3.592, 0.732, 10.172]], "O": [[9.675, 9.758, 3.724], [3.783, 0.447, 4.7], [8.321, 7.442, 3.557], [2.076, 8.448, 0.763], [2.428, 9.279, 6.868], [9.56, 4.415, 9.659], [6.06, 9.857, 4.028], [6.152, 1.534, 5.557], [8.341, 9.274, 9.355], [1.59, 0.988, 0.452], [7.791, 0.546, 7.581], [3.843, 8.241, 8.762], [0.123, 6.797, 10.008], [3.789, 5.272, 3.116], [5.205, 3.312, 7.669], [5.796, 7.259, 2.138], [0.401, 9.465, 8.733], [4.06, 3.186, 0.314], [3.308, 5.645, 8.573], [6.458, 8.595, 7.733], [8.068, 4.308, 7.091], [4.767, 2.999, 4.052], [9.527, 1.133, 9.849], [2.103, 1.089, 8.201], [6.522, 4.705, 10.041], [10.227, 2.699, 7.756], [5.749, 5.958, 7.602], [10.494, 4.7, 2.46], [6.185, 10.556, 10.308], [2.315, 3.205, 2.662], [1.591, 6.765, 2.787], [10.593, 1.642, 2.606], [4.459, 5.944, 0.151], [6.158, 4.711, 5.232], [1.907, 5.188, 0.832], [5.82, 7.303, 4.654], [8.873, 8.359, 6.47], [4.367, 9.567, 1.317], [3.446, 8.094, 3.647], [7.329, 2.576, 8.795], [8.795, 3.083, 1.37], [10.029, 7.373, 1.826], [5.193, 0.369, 7.996], [1.894, 3.552, 9.294], [6.214, 7.575, 10.289], [8.435, 6.487, 8.533], [7.616, 2.282, 3.525], [8.26, 4.793, 3.657], [5.995, 4.337, 2.037], [1.681, 5.218, 4.626], [7.461, 9.217, 1.909], [0.076, 5.324, 6.919], [10.058, 9.823, 1.024], [5.012, 1.587, 2.103], [1.951, 3.203, 6.343], [3.165, 6.873, 5.944], [10.362, 3.128, 4.765], [1.822, 10.242, 2.853], [0.675, 7.892, 5.272], [0.267, 0.092, 6.102], [8.102, 6.01, 0.968]], "Ti": [[4.127, 3.36, 2.332], [3.178, 4.676, 10.191], [6.612, 4.428, 8.277], [4.853, 6.889, 9.059], [1.047, 7.042, 0.993], [10.09, 9.206, 5.357], [6.029, 9.036, 0.754], [5.317, 0.92, 3.966], [6.593, 3.79, 3.77], [6.17, 1.706, 7.288], [9.343, 3.007, 3.172]]}}, "structure_relaxed_by_dft": {"cubic_cell_side_angstrom": 10.646, "positions_angstrom": {"Al": [[4.637, 6.793, 3.397], [2.929, 9.05, 2.229], [2.047, 7.076, 4.52], [9.629, 4.449, 7.945], [9.124, 6.068, 10.125], [9.083, 6.001, 2.509], [0.692, 4.282, 5.669], [8.174, 8.151, 8.078], [8.872, 1.729, 8.398], [1.771, 4.977, 2.818], [9.196, 8.86, 2.308], [1.277, 10.365, 7.548], [6.75, 8.322, 3.402], [0.636, 0.243, 1.731], [9.851, 10.047, 9.927], [1.412, 2.629, 7.924], [6.765, 10.122, 8.66], [6.243, 5.927, 0.824]], "La": [[1.611, 7.328, 7.903], [3.998, 4.699, 6.076], [0.322, 3.102, 0.454], [7.79, 6.267, 5.695], [1.589, 1.395, 4.457], [6.905, 2.463, 0.565], [4.533, 9.03, 6.125], [3.582, 0.736, 10.195]], "O": [[9.704, 9.779, 3.727], [3.779, 0.46, 4.705], [8.336, 7.466, 3.563], [2.076, 8.454, 0.768], [2.421, 9.282, 6.889], [9.57, 4.427, 9.677], [6.058, 9.869, 4.006], [6.159, 1.514, 5.558], [8.346, 9.307, 9.372], [1.582, 0.988, 0.459], [7.802, 0.56, 7.595], [3.858, 8.242, 8.756], [0.122, 6.803, 10.034], [3.789, 5.285, 3.132], [5.222, 3.303, 7.679], [5.799, 7.261, 2.143], [0.39, 9.469, 8.752], [4.065, 3.18, 0.311], [3.304, 5.648, 8.586], [6.493, 8.624, 7.717], [8.085, 4.337, 7.116], [4.796, 3.003, 4.048], [9.549, 1.137, 9.867], [2.099, 1.078, 8.217], [6.543, 4.718, 10.066], [10.242, 2.713, 7.773], [5.761, 5.954, 7.628], [10.514, 4.719, 2.47], [6.183, 10.568, 10.318], [2.329, 3.217, 2.684], [1.604, 6.779, 2.785], [10.608, 1.652, 2.609], [4.467, 5.938, 0.145], [6.179, 4.703, 5.253], [1.915, 5.182, 0.836], [5.829, 7.313, 4.662], [8.911, 8.367, 6.486], [4.36, 9.582, 1.314], [3.449, 8.107, 3.654], [7.343, 2.578, 8.816], [8.817, 3.095, 1.381], [10.045, 7.388, 1.834], [5.204, 0.36, 7.997], [1.901, 3.544, 9.306], [6.213, 7.589, 10.305], [8.467, 6.518, 8.546], [7.639, 2.308, 3.539], [8.272, 4.822, 3.656], [5.998, 4.362, 2.034], [1.681, 5.234, 4.636], [7.473, 9.21, 1.895], [0.093, 5.333, 6.933], [10.061, 9.843, 1.031], [5.032, 1.601, 2.098], [1.957, 3.202, 6.355], [3.183, 6.878, 5.941], [10.382, 3.147, 4.769], [1.816, 10.253, 2.849], [0.687, 7.913, 5.27], [0.273, 0.087, 6.118], [8.109, 6.027, 0.972]], "Ti": [[4.146, 3.366, 2.338], [3.177, 4.672, 10.205], [6.625, 4.416, 8.3], [4.85, 6.876, 9.074], [1.046, 7.046, 0.998], [10.113, 9.221, 5.364], [6.026, 9.053, 0.748], [5.319, 0.917, 3.965], [6.612, 3.814, 3.771], [6.183, 1.695, 7.29], [9.36, 3.025, 3.182]]}}, "run_times": ["melt and quench on the learned potential PET-MAD-S 1.6 (with VASP's single points, to correct its pressure), 6 runs (98 to 103 atoms): 4,591 to 7,649 s each on 4 vCPUs (AMD EPYC).", "r²SCAN+rVV10 relaxation in VASP, 6 runs (98 to 103 atoms): 318 to 1,140 s each on 16 vCPUs (AMD EPYC, Intel Xeon).", "r²SCAN response to a field in VASP, 4 runs (98 to 103 atoms): 959 to 2,683 s each on 16 vCPUs (AMD EPYC, Intel Xeon).", "r²SCAN+rVV10 force constants in VASP, 4 runs (98 to 103 atoms): 591 to 858 s each on 16 vCPUs (AMD EPYC, Intel Xeon).", "r²SCAN+rVV10 elastic constants in VASP, with no result: 1,912 s on 16 vCPUs (AMD EPYC).", "HSE06 levels in VASP, 4 runs (98 to 103 atoms): 217 to 337 s each on 16 vCPUs (AMD EPYC, Intel Xeon).", "r²SCAN optical spectrum in VASP, 4 runs (98 to 103 atoms): 845 to 1,872 s each on 16 vCPUs (AMD EPYC).", "r²SCAN+rVV10 elastic constants in VASP, 5 runs (98 to 103 atoms): 849 to 2,222 s each on 16 vCPUs (AMD EPYC, Intel Xeon)."]}